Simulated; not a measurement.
{"formula": "La3Sc2Sn3", "space_group": "P6_3/mcm", "property": "Bader charges", "method": {"name": "r²SCAN, with Bader's analysis of the density", "program": "our DFT code", "known_error": "In our tests on over 100 crystals, our DFT code's and VASP's mean charges of an element differed by 0.01 e in the median, and by about 0.3 e at most, in perchlorates, where our DFT code's match a calculation with all the electrons."}, "notes": ["A Bader charge is not an oxidation state: in a salt it's usually smaller, and in an alloy it also counts how the atoms share the space.", "Our own script averages the atoms' charges, and gives any maximum of the density on a bond between two like atoms of a non-metal or metalloid to those atoms.", "Electrons between the atoms, as in an electride, count as an atom's unless the density has a maximum there.", "The values leave out spin–orbit coupling.", "The remaining notes are on the crystal's structure and ground state.", "r²SCAN can give a metal moments that are too large, or that the real one lacks, and can choose the wrong order."], "values": {"mean_charges_e": {"La": 1.13, "Sc": 1.34, "Sn": -1.99}, "mean_basin_volumes_Å3": {"La": 28.1, "Sc": 15.2, "Sn": 40.9}, "electrons_outside_the_atoms_per_formula_unit": 0.09}, "structure": {"cell": {"a": 9.216, "c": 6.504}, "sites": [["La", "6g", 0.2567, 0, 0.25], ["Sc", "4d", "1/3", "2/3", 0], ["Sn", "6g", 0.6039, 0, 0.25]], "relaxed_in": "r²SCAN", "starting_structure": "a calculated one from the Alexandria database"}, "ground_state": {"method": "r²SCAN", "program": "our DFT code", "energy_above_hull_meV_per_atom": 73, "magnetic_order": "ferromagnetic"}, "notes_on_the_results": {"notes": ["The density has maxima away from the nuclei, whose 0.09 electrons per formula unit belong to no atom."]}, "run_times": {"this_property": ["Our DFT code, r²SCAN single point with Bader charges (16 atoms, 288 k-points, spin-polarised): 65 s on 16 vCPUs (AMD EPYC)."]}}